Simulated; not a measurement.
{"material": "Zn(0001) on La₂SiO₅(−101) (X1 oxyorthosilicate structure)", "family": "metal films on oxides and halides", "design": {"metal": "Zn(0001)", "substrate": "La2SiO5(-101)"}, "interface": "Zn(0001) on La₂SiO₅(−101) (X1 oxyorthosilicate structure)", "metal_structure": "hcp", "model": "A clean film on a clean face, at 0 K. It is strained to a common cell with at least six of its atoms to a layer, and never to a smaller one or a multiple of that, even where the two lattices match, so it usually meets the face at many different sites. The work of adhesion is the work to part them, or twice the metal's surface energy if that is less. The contact angle follows from it by the Young–Dupré equation.", "method": "r²SCAN+rVV10 with PAW at 450 eV, in the DFT code. The learned potential PET-MAD searched for the face's reconstruction and the film's placing, and DFT relaxed the lowest that it found, with the ceramic's lower half held and the film's outer layers rigid. There is no dipole correction. Each material's crystal and surface energy, and an insulator's band edges, were calculated once beforehand, and aren't among this design's timed runs.", "check_against_measurements": {"summary": "The work of adhesion was compared with published wetting, mostly read at second hand (Harding 1970, Ogino 1973, Li 1992, Gladkikh 2015, and others). Nearly all is of liquid drops, whose works were divided by 0.78, the median ratio of the liquids' measured tensions to the calculated surface energies. On 46 pairs, changes were 0.73 J/m² off, against 0.84 for predicting none, but changes of substrate alone were no better than predicting none, and Fe, Co and Ni on silica came out about 1 J/m² too low. So the least change is supported only for a change of metal. A single contact angle, fitted to all pairs, does better, at 0.60. Pairs that reacted in the laboratory were left out, though some are allowed here, such as Ti on MgO. The angle was not scored, and the height and the barrier are unchecked. Three pairs that were found later, on Y₂O₃ and BaTiO₃, were missed by 0.4 to 0.6 J/m², and leave those figures nearly as they are. Only 16 of the listed crystals were compared, so the rest are unchecked, as are films of Sb, Bi and compounds.", "properties": {"work of adhesion": {"bar": "missed, with an error in a change of 0.73 J/m² where at most 0.45 was allowed, and 73% of signs right where 80% were needed", "least_change_taken_as_resolved": "0.8 J/m²"}}, "failed": {"a work of adhesion's change between two substrates": "an error in a change of 0.68 J/m², against a bar of 0.45 and 0.60 for predicting no change"}}, "work_of_adhesion_J_per_m2": 0.65, "work_to_part_J_per_m2": 0.65, "work_to_part_before_sides_relax_J_per_m2": 0.94, "work_to_part_by_PET_MAD_J_per_m2": 0.49, "given_back_as_sides_relax_J_per_m2": {"film": 0.19, "ceramic": 0.1}, "contact_angle_degrees": 83, "metal_surface_energy_J_per_m2": 0.58, "ceramic_surface_energy_mean_of_both_faces_J_per_m2": 0.92, "first_layer_above_highest_ceramic_atom_angstrom": 2.3, "first_layer_to_nearest_ceramic_atom": {"Zn–O": {"least_angstrom": 2.09, "mean_angstrom": 3.09, "film_atoms": 25, "film_atoms_near_the_least": 7, "near_means_within_angstrom": 0.35}, "Zn–La": {"least_angstrom": 3.35, "mean_angstrom": 3.75, "film_atoms": 25, "film_atoms_near_the_least": 14, "near_means_within_angstrom": 0.35}, "Zn–Si": {"least_angstrom": 3.16, "mean_angstrom": 4.21, "film_atoms": 25, "film_atoms_near_the_least": 5, "near_means_within_angstrom": 0.35}}, "in_the_top_angstrom_of_a_cell_of_the_bare_face": "5 O and 2 La", "area_angstrom2": 144.9, "film_principal_strains": [0.049, -0.0691], "angle_as_laid_between_film_shortest_in_plane_bond_and_face_shortest_repeat_degrees": 8.2, "k_mesh": [2, 2, 1], "electron_barrier_with_HSE06_edges_eV": 2.47, "ceramic_HSE06_gap_on_its_mesh_eV": 6.28, "barrier_range_over_the_middle_atoms_eV": 0.36, "barrier_definition": "The bulk's HSE06 conduction edge, lined up on the electrostatic potential at the slab's middle atoms, less the slab's r²SCAN+rVV10 Fermi level. The range is the span of those atoms' line-ups. That span is between single sites of a thin, relaxed slab, and isn't the mean's error. In 173 test designs the innermost atoms alone moved the mean by at most about 0.25 eV.", "bulk_HSE06_and_r2SCAN_edges_seconds_on_16_CPUs": 377, "crystals": ["La₂SiO₅ is indexed in P21/c, with a = 9.288 Å, b = 7.463 Å, c = 7.031 Å, β = 108.5°, as DFT relaxed it. It started from the Materials Project's entry mp-5152, which PET-MAD relaxed first."], "structure_relaxed_by_PET_MAD": {"cell_angstrom": [[-9.705, 7.463, 0.0], [-9.705, -7.463, 0.0], [0.0, 0.0, 32.4]], "elements": ["O", "O", "O", "O", "O", "O", "O", "O", "O", "O", "La", "La", "La", "La", "Si", "Si", "Si", "Si", "La", "La", "La", "La", "O", "O", "O", "O", "O", "O", "O", "O", "O", "O", "O", "O", "O", "O", "O", "O", "O", "O", "O", "O", "La", "La", "La", "La", "Si", "Si", "Si", "Si", "La", "La", "La", "La", "O", "O", "O", "O", "O", "O", "O", "O", "O", "O", "O", "O", "O", "O", "O", "O", "O", "O", "O", "O", "La", "La", "La", "La", "Si", "Si", "Si", "Si", "La", "La", "La", "La", "O", "O", "O", "O", "O", "O", "O", "O", "O", "O", "O", "O", "O", "O", "O", "O", "O", "O", "O", "O", "La", "La", "La", "La", "Si", "Si", "Si", "Si", "La", "La", "La", "La", "O", "O", "O", "O", "O", "O", "O", "O", "O", "O", "Zn", "Zn", "Zn", "Zn", "Zn", "Zn", "Zn", "Zn", "Zn", "Zn", "Zn", "Zn", "Zn", "Zn", "Zn", "Zn", "Zn", "Zn", "Zn", "Zn", "Zn", "Zn", "Zn", "Zn", "Zn", "Zn", "Zn", "Zn", "Zn", "Zn", "Zn", "Zn", "Zn", "Zn", "Zn", "Zn", "Zn", "Zn", "Zn", "Zn", "Zn", "Zn", "Zn", "Zn", "Zn", "Zn", "Zn", "Zn", "Zn", "Zn", "Zn", "Zn", "Zn", "Zn", "Zn", "Zn", "Zn", "Zn", "Zn", "Zn", "Zn", "Zn", "Zn", "Zn", "Zn", "Zn", "Zn", "Zn", "Zn", "Zn", "Zn", "Zn", "Zn", "Zn", "Zn", "Zn", "Zn", "Zn", "Zn", "Zn", "Zn", "Zn", "Zn", "Zn", "Zn", "Zn", "Zn", "Zn", "Zn", "Zn", "Zn", "Zn", "Zn", "Zn", "Zn", "Zn", "Zn", "Zn", "Zn", "Zn"], "positions_angstrom": [[-1.15, 0.616, 5.5], [-10.854, 0.616, 5.5], [-14.304, -3.569, 5.762], [-14.304, 3.894, 5.762], [-7.136, 2.738, 5.928], [-7.136, -4.725, 5.928], [-12.169, -1.864, 6.047], [-2.465, -1.864, 6.047], [-16.858, -0.92, 6.165], [-7.154, -0.92, 6.165], [-12.216, -4.778, 6.361], [-12.216, 2.685, 6.361], [-8.574, 0.905, 6.425], [-8.574, -6.558, 6.425], [-11.404, -0.537, 6.542], [-1.699, -0.537, 6.542], [-5.698, 3.066, 6.633], [-15.403, 3.066, 6.633], [-8.412, 4.7, 6.858], [-8.412, -2.763, 6.858], [-14.547, -1.312, 6.825], [-4.842, -1.312, 6.825], [-9.968, -4.585, 7.126], [-9.968, 2.878, 7.126], [-4.922, 1.775, 7.206], [-14.626, 1.775, 7.206], [-10.046, -0.945, 7.402], [-10.046, 6.518, 7.402], [-2.771, 0.322, 7.454], [-12.476, 0.322, 7.454], [-6.142, 4.211, 7.765], [-6.142, -3.252, 7.765], [-12.368, -4.26, 8.635], [-12.368, 3.203, 8.635], [-15.762, -0.319, 8.937], [-6.057, -0.319, 8.937], [-8.469, 0.986, 8.927], [-8.469, -6.477, 8.927], [-13.64, -1.86, 9.116], [-3.936, -1.86, 9.116], [-8.627, 4.664, 9.195], [-8.627, -2.799, 9.195], [-3.975, 1.092, 9.443], [-13.679, 1.092, 9.443], [-10.063, -4.665, 9.576], [-10.063, 2.798, 9.576], [-12.899, -3.145, 9.734], [-12.899, 4.318, 9.734], [-7.126, 0.577, 9.789], [-16.83, 0.577, 9.789], [-9.979, -0.926, 9.946], [-9.979, 6.537, 9.946], [-16.055, -2.574, 10.086], [-6.35, -2.574, 10.086], [-1.666, 0.945, 10.34], [-11.371, 0.945, 10.34], [-6.379, 1.868, 10.385], [-16.083, 1.868, 10.385], [-11.535, -2.76, 10.556], [-11.535, 4.703, 10.556], [-13.946, -4.008, 10.637], [-13.946, 3.455, 10.637], [-17.392, -0.508, 10.896], [-7.688, -0.508, 10.896], [-4.153, 0.496, 11.869], [-13.797, 0.489, 11.875], [-7.604, 4.056, 12.093], [-7.588, -3.459, 12.13], [-9.992, -4.698, 12.174], [-9.965, 2.758, 12.241], [-15.142, -1.851, 12.362], [-5.468, -1.855, 12.389], [-10.129, -0.944, 12.424], [-10.126, 6.504, 12.396], [-5.453, 2.591, 12.634], [-15.161, 2.584, 12.654], [-1.843, 0.927, 12.732], [-11.54, 0.929, 12.78], [-14.38, -0.583, 12.986], [-4.686, -0.588, 12.99], [-8.599, 3.18, 13.041], [-8.643, -4.325, 13.022], [-11.474, -2.778, 13.152], [-11.433, 4.674, 13.174], [-17.553, -1.102, 13.254], [-7.867, -1.113, 13.306], [-12.872, -4.667, 13.502], [-12.865, 2.801, 13.585], [-7.771, 1.936, 13.623], [-7.907, -5.619, 13.626], [-13.073, -1.013, 13.873], [-3.327, -1.014, 13.801], [-5.708, 0.278, 13.93], [-15.444, 0.332, 13.826], [-9.124, 4.271, 14.164], [-9.204, -3.219, 14.118], [-5.581, 3.253, 14.958], [-5.673, -4.326, 14.983], [-18.723, -0.321, 15.294], [-8.922, 0.037, 15.273], [-1.775, 0.917, 15.234], [-11.533, 0.831, 15.333], [-16.478, -1.726, 15.531], [-7.062, -1.967, 15.541], [-11.579, -2.851, 15.63], [-11.533, 4.653, 15.646], [-6.885, 1.287, 15.934], [-16.624, 1.135, 15.896], [-13.013, -4.702, 15.861], [-13.004, 2.781, 15.945], [-6.107, 4.376, 16.056], [-6.13, -3.166, 16.068], [-10.108, -6.846, 16.072], [-10.144, 0.595, 16.174], [-12.906, -0.972, 16.462], [-3.232, -0.935, 16.34], [-9.331, 4.803, 16.51], [-9.348, -2.957, 16.492], [-4.621, 0.952, 16.718], [-14.348, 0.948, 16.73], [-9.792, 2.008, 16.899], [-9.395, -5.467, 16.484], [-14.408, -2.835, 16.881], [-4.698, -2.725, 16.681], [-7.267, 3.524, 16.819], [-7.113, -4.059, 17.042], [-10.529, -0.674, 17.157], [-0.931, -0.442, 17.215], [-21.466, 2.684, 19.31], [-18.891, 1.546, 19.727], [-16.618, 0.31, 19.684], [-14.32, -0.974, 19.837], [-21.755, 5.271, 19.894], [-23.494, 1.222, 18.731], [-20.883, 0.02, 19.121], [-18.632, -1.213, 19.866], [-16.358, -2.423, 19.77], [-23.793, 4.034, 18.972], [-25.184, -0.256, 19.902], [-22.87, -1.31, 19.797], [-20.637, -2.747, 19.7], [-18.299, -3.994, 19.94], [-25.507, 2.418, 19.882], [-27.188, -1.742, 19.612], [-24.762, -2.947, 19.745], [-22.608, -4.348, 19.631], [-20.173, -5.257, 18.849], [-27.466, 0.86, 19.601], [-19.379, 4.089, 19.869], [-26.58, -4.526, 19.056], [-24.24, -6.076, 18.731], [-21.969, -6.894, 19.866], [-29.494, -0.719, 19.152], [-23.078, 2.506, 21.587], [-20.755, 1.313, 21.534], [-18.402, 0.186, 22.157], [-16.0, -1.025, 22.105], [-23.374, 5.198, 22.169], [-24.984, 1.085, 22.253], [-22.656, -0.071, 22.283], [-20.372, -1.287, 22.054], [-17.971, -2.507, 22.194], [-25.338, 3.719, 22.221], [-26.971, -0.426, 22.095], [-24.606, -1.653, 22.191], [-22.248, -2.875, 21.905], [-19.927, -4.005, 22.195], [-27.368, 2.191, 22.202], [-28.837, -1.978, 22.169], [-26.548, -3.247, 21.645], [-24.224, -4.31, 22.178], [-21.855, -5.495, 22.204], [-29.353, 0.854, 21.32], [-21.108, 3.949, 22.098], [-18.805, 2.808, 22.275], [-16.455, 1.675, 22.185], [-23.834, -6.906, 21.961], [-31.13, -0.688, 22.227], [-21.604, 2.703, 24.53], [-19.275, 1.509, 24.53], [-16.946, 0.315, 24.53], [-14.617, -0.879, 24.53], [-21.992, 5.39, 24.53], [-23.545, 1.21, 24.53], [-21.216, 0.016, 24.53], [-18.887, -1.178, 24.53], [-16.558, -2.372, 24.53], [-23.933, 3.897, 24.53], [-25.486, -0.282, 24.53], [-23.157, -1.476, 24.53], [-20.828, -2.67, 24.53], [-18.499, -3.864, 24.53], [-25.874, 2.404, 24.53], [-27.427, -1.775, 24.53], [-25.098, -2.969, 24.53], [-22.769, -4.163, 24.53], [-20.44, -5.357, 24.53], [-27.815, 0.912, 24.53], [-19.663, 4.196, 24.53], [-27.039, -4.461, 24.53], [-24.71, -5.655, 24.53], [-22.38, -6.85, 24.53], [-29.756, -0.581, 24.53], [-23.027, 2.604, 26.9], [-20.698, 1.41, 26.9], [-18.369, 0.215, 26.9], [-16.04, -0.979, 26.9], [-23.416, 5.29, 26.9], [-24.968, 1.111, 26.9], [-22.639, -0.083, 26.9], [-20.31, -1.277, 26.9], [-17.981, -2.471, 26.9], [-25.356, 3.798, 26.9], [-26.909, -0.382, 26.9], [-24.58, -1.576, 26.9], [-22.251, -2.77, 26.9], [-19.922, -3.964, 26.9], [-27.298, 2.305, 26.9], [-28.85, -1.874, 26.9], [-26.521, -3.068, 26.9], [-24.192, -4.262, 26.9], [-21.863, -5.456, 26.9], [-29.238, 0.812, 26.9], [-21.086, 4.096, 26.9], [-18.757, 2.902, 26.9], [-16.428, 1.708, 26.9], [-23.804, -6.949, 26.9], [-31.179, -0.68, 26.9]]}, "structure_relaxed_by_DFT": {"cell_angstrom": [[-9.705, 7.463, 0.0], [-9.705, -7.463, 0.0], [0.0, 0.0, 32.4]], "elements": ["O", "O", "O", "O", "O", "O", "O", "O", "O", "O", "La", "La", "La", "La", "Si", "Si", "Si", "Si", "La", "La", "La", "La", "O", "O", "O", "O", "O", "O", "O", "O", "O", "O", "O", "O", "O", "O", "O", "O", "O", "O", "O", "O", "La", "La", "La", "La", "Si", "Si", "Si", "Si", "La", "La", "La", "La", "O", "O", "O", "O", "O", "O", "O", "O", "O", "O", "O", "O", "O", "O", "O", "O", "O", "O", "O", "O", "La", "La", "La", "La", "Si", "Si", "Si", "Si", "La", "La", "La", "La", "O", "O", "O", "O", "O", "O", "O", "O", "O", "O", "O", "O", "O", "O", "O", "O", "O", "O", "O", "O", "La", "La", "La", "La", "Si", "Si", "Si", "Si", "La", "La", "La", "La", "O", "O", "O", "O", "O", "O", "O", "O", "O", "O", "Zn", "Zn", "Zn", "Zn", "Zn", "Zn", "Zn", "Zn", "Zn", "Zn", "Zn", "Zn", "Zn", "Zn", "Zn", "Zn", "Zn", "Zn", "Zn", "Zn", "Zn", "Zn", "Zn", "Zn", "Zn", "Zn", "Zn", "Zn", "Zn", "Zn", "Zn", "Zn", "Zn", "Zn", "Zn", "Zn", "Zn", "Zn", "Zn", "Zn", "Zn", "Zn", "Zn", "Zn", "Zn", "Zn", "Zn", "Zn", "Zn", "Zn", "Zn", "Zn", "Zn", "Zn", "Zn", "Zn", "Zn", "Zn", "Zn", "Zn", "Zn", "Zn", "Zn", "Zn", "Zn", "Zn", "Zn", "Zn", "Zn", "Zn", "Zn", "Zn", "Zn", "Zn", "Zn", "Zn", "Zn", "Zn", "Zn", "Zn", "Zn", "Zn", "Zn", "Zn", "Zn", "Zn", "Zn", "Zn", "Zn", "Zn", "Zn", "Zn", "Zn", "Zn", "Zn", "Zn", "Zn", "Zn", "Zn", "Zn"], "positions_angstrom": [[-1.15, 0.616, 5.5], [-10.854, 0.616, 5.5], [-14.304, -3.569, 5.762], [-14.304, 3.894, 5.762], [-7.136, 2.738, 5.928], [-7.136, -4.725, 5.928], [-12.169, -1.864, 6.047], [-2.465, -1.864, 6.047], [-16.858, -0.92, 6.165], [-7.154, -0.92, 6.165], [-12.216, -4.778, 6.361], [-12.216, 2.685, 6.361], [-8.574, 0.905, 6.425], [-8.574, -6.558, 6.425], [-11.404, -0.537, 6.542], [-1.699, -0.537, 6.542], [-5.698, 3.066, 6.633], [-15.403, 3.066, 6.633], [-8.412, 4.7, 6.858], [-8.412, -2.763, 6.858], [-14.547, -1.312, 6.825], [-4.842, -1.312, 6.825], [-9.968, -4.585, 7.126], [-9.968, 2.878, 7.126], [-4.922, 1.775, 7.206], [-14.626, 1.775, 7.206], [-10.046, -0.945, 7.402], [-10.046, 6.518, 7.402], [-2.771, 0.322, 7.454], [-12.476, 0.322, 7.454], [-6.142, 4.211, 7.765], [-6.142, -3.252, 7.765], [-12.368, -4.26, 8.635], [-12.368, 3.203, 8.635], [-15.762, -0.319, 8.937], [-6.057, -0.319, 8.937], [-8.469, 0.986, 8.927], [-8.469, -6.477, 8.927], [-13.64, -1.86, 9.116], [-3.936, -1.86, 9.116], [-8.627, 4.664, 9.195], [-8.627, -2.799, 9.195], [-3.975, 1.092, 9.443], [-13.679, 1.092, 9.443], [-10.063, -4.665, 9.576], [-10.063, 2.798, 9.576], [-12.899, -3.145, 9.734], [-12.899, 4.318, 9.734], [-7.126, 0.577, 9.789], [-16.83, 0.577, 9.789], [-9.979, -0.926, 9.946], [-9.979, 6.537, 9.946], [-16.055, -2.574, 10.086], [-6.35, -2.574, 10.086], [-1.666, 0.945, 10.34], [-11.371, 0.945, 10.34], [-6.379, 1.868, 10.385], [-16.083, 1.868, 10.385], [-11.535, -2.76, 10.556], [-11.535, 4.703, 10.556], [-13.946, -4.008, 10.637], [-13.946, 3.455, 10.637], [-17.392, -0.508, 10.896], [-7.688, -0.508, 10.896], [-4.155, 0.474, 11.847], [-13.802, 0.459, 11.842], [-7.598, 4.04, 12.073], [-7.58, -3.479, 12.114], [-9.989, -4.727, 12.142], [-9.961, 2.726, 12.208], [-15.163, -1.879, 12.35], [-5.492, -1.871, 12.375], [-10.136, -0.947, 12.4], [-10.134, 6.507, 12.376], [-5.459, 2.564, 12.632], [-15.17, 2.55, 12.644], [-1.855, 0.914, 12.732], [-11.555, 0.914, 12.776], [-14.384, -0.612, 12.958], [-4.689, -0.612, 12.969], [-8.595, 3.152, 13.013], [-8.64, -4.353, 12.998], [-11.464, -2.803, 13.133], [-11.423, 4.651, 13.157], [-17.554, -1.119, 13.256], [-7.863, -1.124, 13.303], [-12.872, -4.67, 13.497], [-12.864, 2.796, 13.565], [-7.757, 1.91, 13.591], [-7.9, -5.651, 13.597], [-13.069, -1.041, 13.838], [-3.327, -1.046, 13.774], [-5.699, 0.265, 13.92], [-15.437, 0.313, 13.807], [-9.128, 4.243, 14.136], [-9.21, -3.25, 14.093], [-5.585, 3.25, 14.934], [-5.676, -4.336, 14.948], [-18.74, -0.337, 15.294], [-8.925, 0.045, 15.246], [-1.79, 0.922, 15.208], [-11.552, 0.831, 15.29], [-16.489, -1.723, 15.505], [-7.079, -1.976, 15.507], [-11.589, -2.866, 15.609], [-11.548, 4.635, 15.613], [-6.901, 1.285, 15.938], [-16.642, 1.131, 15.882], [-13.032, -4.697, 15.851], [-13.026, 2.777, 15.922], [-6.117, 4.376, 16.028], [-6.148, -3.181, 16.031], [-10.133, -6.863, 16.067], [-10.161, 0.6, 16.134], [-12.929, -0.97, 16.422], [-3.25, -0.948, 16.307], [-9.347, 4.787, 16.49], [-9.351, -2.962, 16.467], [-4.619, 0.962, 16.718], [-14.367, 0.957, 16.721], [-9.821, 2.018, 16.857], [-9.411, -5.488, 16.489], [-14.424, -2.832, 16.862], [-4.721, -2.729, 16.649], [-7.28, 3.51, 16.779], [-7.134, -4.09, 16.985], [-10.551, -0.67, 17.112], [-1.0, -0.458, 17.192], [-21.518, 2.639, 19.454], [-19.053, 1.565, 19.652], [-16.71, 0.373, 19.604], [-14.386, -0.916, 19.772], [-21.816, 5.305, 19.773], [-23.541, 1.242, 18.772], [-21.003, 0.036, 19.16], [-18.696, -1.163, 19.737], [-16.412, -2.366, 19.701], [-23.856, 4.01, 19.036], [-25.288, -0.272, 19.718], [-22.955, -1.384, 19.766], [-20.681, -2.721, 19.66], [-18.347, -3.916, 19.801], [-25.676, 2.431, 19.699], [-27.242, -1.812, 19.627], [-24.888, -2.976, 19.683], [-22.654, -4.264, 19.614], [-20.195, -5.317, 18.866], [-27.627, 0.874, 19.615], [-19.469, 4.124, 19.77], [-26.745, -4.481, 19.062], [-24.314, -5.99, 18.746], [-22.022, -6.864, 19.812], [-29.566, -0.675, 19.163], [-23.013, 2.543, 21.884], [-20.684, 1.377, 21.853], [-18.329, 0.214, 22.025], [-15.994, -0.995, 22.0], [-23.383, 5.194, 22.004], [-24.939, 1.084, 22.046], [-22.615, -0.072, 22.087], [-20.303, -1.256, 21.924], [-17.953, -2.489, 22.061], [-25.326, 3.726, 22.05], [-26.904, -0.421, 21.994], [-24.528, -1.6, 22.03], [-22.194, -2.817, 21.99], [-19.89, -4.017, 22.013], [-27.308, 2.218, 22.032], [-28.823, -1.911, 22.024], [-26.472, -3.13, 21.951], [-24.157, -4.296, 21.978], [-21.838, -5.47, 22.068], [-29.305, 0.767, 21.607], [-21.055, 3.999, 21.977], [-18.722, 2.858, 22.086], [-16.401, 1.716, 21.986], [-23.8, -6.916, 21.949], [-31.164, -0.737, 22.109], [-21.541, 2.682, 24.381], [-19.212, 1.488, 24.381], [-16.883, 0.294, 24.381], [-14.554, -0.9, 24.381], [-21.929, 5.368, 24.381], [-23.482, 1.189, 24.381], [-21.153, -0.005, 24.381], [-18.824, -1.199, 24.381], [-16.495, -2.393, 24.381], [-23.87, 3.876, 24.381], [-25.423, -0.303, 24.381], [-23.094, -1.498, 24.381], [-20.765, -2.692, 24.381], [-18.436, -3.886, 24.381], [-25.811, 2.383, 24.381], [-27.364, -1.796, 24.381], [-25.035, -2.99, 24.381], [-22.706, -4.184, 24.381], [-20.377, -5.378, 24.381], [-27.752, 0.891, 24.381], [-19.6, 4.174, 24.381], [-26.976, -4.483, 24.381], [-24.647, -5.677, 24.381], [-22.318, -6.871, 24.381], [-29.693, -0.602, 24.381], [-22.964, 2.582, 26.751], [-20.635, 1.388, 26.751], [-18.306, 0.194, 26.751], [-15.977, -1.0, 26.751], [-23.353, 5.269, 26.751], [-24.905, 1.09, 26.751], [-22.576, -0.104, 26.751], [-20.247, -1.298, 26.751], [-17.918, -2.492, 26.751], [-25.294, 3.776, 26.751], [-26.846, -0.403, 26.751], [-24.517, -1.597, 26.751], [-22.188, -2.791, 26.751], [-19.859, -3.985, 26.751], [-27.235, 2.284, 26.751], [-28.787, -1.896, 26.751], [-26.458, -3.09, 26.751], [-24.129, -4.284, 26.751], [-21.8, -5.478, 26.751], [-29.176, 0.791, 26.751], [-21.024, 4.075, 26.751], [-18.694, 2.881, 26.751], [-16.365, 1.687, 26.751], [-23.741, -6.97, 26.751], [-31.116, -0.701, 26.751]]}, "run_times": ["search of a film's placings with PET-MAD (228 atoms): 288 s on 16 vCPUs (AMD EPYC).", "r²SCAN+rVV10 relaxation of a slab, 5 runs (100 to 228 atoms): 88 to 1,257 s each on 16 vCPUs (AMD EPYC, Intel Xeon).", "r²SCAN+rVV10 levels of a slab (228 atoms): 147 s on 16 vCPUs (AMD EPYC)."]}